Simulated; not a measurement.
{"formula": "La(SeO4)F", "space_group": "C2/m", "property": "dielectric response", "method": {"name": "r²SCAN perturbation theory, at 0 K", "program": "dft", "known_error": "In our tests against measurements, in r²SCAN, electronic permittivities of main-group and closed-shell compounds were typically 4% too high (65 crystals), and static ones under 20 were 4% off (85, mostly measured at room temperature)."}, "notes": ["The indices and the reflectance, at normal incidence, hold well below the gap and above the vibrations, and the polarisability is by Clausius and Mossotti's relation. A single permittivity is a mean over directions, and the single index and the reflectance follow from the mean electronic permittivity. The principal indices are listed lowest first, and the birefringence is their spread.", "Tensors have x along a and y in the plane of a and b, and a Born tensor is that of the atom at its site's listed position, with a row for each direction of the field. An element's sites are numbered in the structure's order.", "The listed frequencies are harmonic, at Γ and transverse, with each degenerate set given once. Stability away from Γ wasn't calculated.", "The remaining notes are on the crystal's structure and ground state.", "The gap in r²SCAN is typically 20 to 30% too narrow, by our tests."], "structure": {"cell": {"a": 9.522, "b": 7.518, "c": 6.933, "beta": 105.54}, "sites": [["La", "4i", 0.2081, 0, 0.1304], ["Se", "4i", 0.3503, 0, 0.726], ["O", "4i", 0.2475, 0, 0.4979], ["O", "4i", 0.4774, 0, 0.2639], ["O", "8j", 0.1898, 0.3291, 0.1462], ["F", "4i", 0.0257, 0, 0.827]], "relaxed_in": "r²SCAN", "starting_structure": "a calculated one from the Alexandria database"}, "values": {"static_permittivity": 7.98, "electronic_permittivity": 2.76, "ionic_permittivity": 5.22, "refractive_index": 1.66, "principal_refractive_indices": [1.635, 1.672, 1.677], "birefringence": 0.042, "reflectance_below_the_gap": 0.062, "electronic_polarisability_Å3_per_formula_unit": 10.5, "static_permittivity_tensor": [[8.32, 0, 0.31], [0, 8.04, 0], [0.31, 0, 7.57]], "electronic_permittivity_tensor": [[2.8, 0, -0.01], [0, 2.67, 0], [-0.01, 0, 2.81]], "born_charges_e": [{"site": "La", "mean": 4.33, "tensor": [[4.65, 0, 0.47], [0, 4.09, 0], [0.05, 0, 4.24]]}, {"site": "Se", "mean": 3.72, "tensor": [[3.72, 0, -0.43], [0, 3.45, 0], [0.11, 0, 4.0]]}, {"site": "O1", "mean": -1.59, "tensor": [[-0.93, 0, -0.13], [0, -0.88, 0], [-0.26, 0, -2.95]]}, {"site": "O2", "mean": -1.56, "tensor": [[-2.78, 0, -0.33], [0, -0.82, 0], [-0.27, 0, -1.08]]}, {"site": "O3", "mean": -1.78, "tensor": [[-1.28, 0.41, 0.46], [0.39, -2.57, -0.42], [0.43, -0.38, -1.5]]}, {"site": "F", "mean": -1.35, "tensor": [[-2.11, 0, -0.49], [0, -0.71, 0], [-0.5, 0, -1.22]]}], "infrared_active_frequencies_cm-1": [66, 116, 138, 145, 145, 174, 221, 290, 310, 315, 358, 382, 391, 462, 790, 837, 907, 931], "permittivity_that_each_adds": [0.01, 0.29, 0.97, 0.94, 0.87, 0.19, 0.31, 0.33, 0.02, 0.41, 0.16, 0.1, 0.05, 0.11, 0.19, 0.09, 0.06, 0.12], "other_optical_frequencies_cm-1": [50, 67, 85, 110, 113, 123, 134, 167, 184, 213, 282, 301, 346, 367, 395, 414, 456, 812, 857, 906, 915], "highest_polar_longitudinal_frequency_cm-1": 994}, "ground_state": {"method": "r²SCAN", "program": "dft", "energy_above_hull_meV_per_atom": 17, "magnetic_order": "none"}, "notes_on_the_results": {"notes": ["Of the 5.22 that the ions add to the mean permittivity, 0.97 comes from the vibration at 138 cm⁻¹ (kinetic energy 40% La, 35% O and 22% Se), 0.94 from that at 145 cm⁻¹ (38% La, 36% O and 21% Se) and 0.87 from that at 145 cm⁻¹ (61% F, 23% La and 16% O). The lowest vibration that adds 0.1 or more is at 116 cm⁻¹ (63% O, 16% La and 11% Se), and adds 0.29. The polar vibrations' mean frequency, weighted by what each adds and taken over inverse squares, is 169 cm⁻¹.", "The lowest optical vibration's kinetic energy is 80% F and 18% O, and the highest one's 79% O and 20% Se.", "The structure's symmetry forbids piezoelectricity."]}, "run_times": {"this_property": ["r²SCAN DFPT Γ-point phonons, permittivity and Born charges with their ground state (14 atoms, 45 k-points, further k-points of its own for the field's response): 59 s on 16 vCPUs (Intel Xeon)."]}}